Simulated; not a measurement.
{"property": "core-level binding energies and their shifts (XPS)", "surface": "bare NiAl(110)", "species": "NH (imidogen), adsorbed whole. Its N is bonded to 2 Al and 1 Ni of the surface, in a hollow with no atom of the next layer beneath it.", "structure_from": "r²SCAN+rVV10 in our DFT code relaxed it, after a search with a learned potential. It's the lowest structure found in which the adsorbate stays whole, and its reactions, which may lead lower, weren't searched for. In that functional it lies at -4.76 eV from the clean slab and the free adsorbate.", "series": ["Core levels after adsorption of NHx on bare NiAl(110), changing the number of H", "Core levels after adsorption of NH on bare silicides and aluminides, changing the compound"], "slab": "The slab was cut from the bulk crystal, with 4 atomic layers. The lowest 2 are held at the bulk's places. Here its cell has 32 Ni, 32 Al, N and H in all, on 0.92 nm², which makes 1.08 of the added species per nm².", "definition": "A binding energy is the energy that takes one electron out of that atom's core shell, with the other electrons relaxed and the nuclei held, as in the main line of an X-ray photoelectron spectrum (XPS). It counts from the Fermi level. For a shift from a gas, the clean face's work function is added. A shift is this line less the other, so that a positive one is a higher binding energy. Its initial-state part is the change in the depth of the shell's Kohn–Sham level without a hole, and its final-state part is the rest, which is negative where the hole is better screened. Satellites, multiplets and vibrations are left out.", "method": "Plane-wave PAW DFT in VASP 6.6.1, in r²SCAN, RPBE and PBEsol, all on that one structure, with a cutoff of 450 eV, real-space projectors, Gaussian smearing of 0.15 eV, a Γ-centred 3×3 mesh, and the Coulomb kernel cut off across the vacuum. The PAW files are Ni, Al_GW, N_GW and H. Each energy is the difference of two self-consistent total energies, with and without the hole (ΔSCF). The hole is spherical and has no spin, and the rest of the core is frozen. The runs have no spin. The electron goes to the Fermi level. Our own classical correction, for a charge and its mirror image with the calculated dipole, takes out the repulsion of the hole's periodic images. Charges are Bader's, from critic2, and count the hole's own. They're only a rough guide to a shift, since a hole makes its atom's basin swell, and the border between two atoms of one element moves easily. So a species' gain of Bader electrons overstates what the hole draws from the slab, most of all where its atom is bonded to the surface. A bond here is a distance within about 0.4 Å of the sum of two covalent radii.", "scale": "The calculation gives only differences, so each functional is made to match one measured line of each element, which no shift depends on: N 1s at 405.52 eV in NH3 gas (as given by Jana and Herbert, 2023); Ni 2p3/2 at 852.8 eV from the Fermi level in NiAl (as given by Hsu et al., 1988); Al 2p3/2 at 72.7 eV from the Fermi level in aluminium (as given by Preobrajenski et al., 2021).", "known_errors": "Our lab check was on faces of metals, clean and with atoms or small molecules. r²SCAN missed 19 measured shifts of the substrate's own top atoms by 0.07 eV on average, or 20% of their mean size (RPBE by 0.06 eV and PBEsol by 0.06 eV), and by 0.1 at most, and had the right sign in 15 of the 15 of 0.2 eV or more. It missed 34 binding energies by 0.20 eV on average, or 0.05% (RPBE by 0.26 eV and PBEsol by 0.27 eV), and by 0.7 at most. In a change of those from one species or surface to another it missed by 0.29 eV, or 23% of the changes' mean size. That met our own marks. It had no case like this one, with such a species on this sort of substrate, so these values' errors may be larger. The scale of Al is set in a metallic crystal, and carries over to other materials less well. On such scales r²SCAN's binding energies of gases were off from measurements by -0.1 to +0.1 eV for Sn, -1.2 to -0.3 eV for Ti, -1.1 to -0.3 eV for Cr, +0.3 to +0.4 eV for Fe and +0.2 to +0.9 eV for Co (at most 0.3%), and no other element was tested. A distance between such a line and another element's has that error too, and shifts between like compounds should be surer. On the molecules by which we chose the PAW files, r²SCAN's shifts differed on average from those of all-electron PySCF, whose whole core relaxes, by 0.04 eV for N (1%; 8 molecules; 0.02 eV in the final-state part alone), 0.08 eV for Ni (8%; 3 molecules; 0.23 eV in the final-state part alone) and 0.15 eV for Al (6%; 6 molecules; 0.09 eV in the final-state part alone). In tests on Al, Cu or Ru, a line moved by 0.02 eV on average and 0.07 at most with the holes twice as far apart, at the same coverage (6 holes, in PBEsol); by 0.01 eV on average and 0.02 at most with a finer k-mesh (6 holes, in PBEsol); by 0.04 eV on average and 0.14 at most with a cutoff of 600 eV and exact projectors (6 holes, in r²SCAN). At the top of a tall species the holes' distance moved one by 0.11 eV. No thicker slab of a metal was tested. No shift of a surface species from a free molecule was checked against measurements, and such a one also has the error of the face's vacuum level. The lines are for this coverage, and include the field of the species in the other cells. In three PBEsol tests outside metals, a quarter of the coverage moved a line by 0.14 to 0.37 eV, or 14 to 27% of the species' change to the vacuum level. A line also depends on its structure: bonds 0.02 Å shorter moved one molecule's Hf 4f by 0.22 eV.", "substrate": {"about": "Its own lines are of a hole in a supercell of 128 atoms of the bulk crystal, at the slab's calculated lattice. The scales' crystals have lattices of their own, so even a pure metal's line can differ a little from the one that sets its scale.", "binding_energy_eV": {"Ni 2p3/2": {"r²SCAN": 852.87, "RPBE": 852.87, "PBEsol": 852.87}, "Al 2p3/2": {"r²SCAN": 72.42, "RPBE": 72.48, "PBEsol": 72.46}}, "clean_face's_work_function_eV": {"r²SCAN": 4.83, "RPBE": 4.62, "PBEsol": 4.81}, "work_function_with_the_species_in_r²SCAN_eV": 4.48}, "lines": [{"line": "N 1s", "atom": "N1", "which_is": "N in NH, bonded to H, and to 2 Al and Ni of the surface", "atoms_like_it_with_itself": 1, "bond_lengths_ang": {"H": [1.01], "surface Al": [1.88, 1.88], "surface Ni": [1.96]}, "height_over_the_clean_face's_outermost_heavy_atom_ang": 1.1, "binding_energy_eV": {"r²SCAN": 396.77, "RPBE": 396.84, "PBEsol": 396.99}, "shifts": [{"from": "free NH3's N bonded to 3 H", "eV": {"r²SCAN": -3.92, "RPBE": -4.06, "PBEsol": -3.71}, "initial-state_part_in_r²SCAN_eV": 1.03, "final-state_part_in_r²SCAN_eV": -4.95}], "in_r²SCAN": {"bader_charge_without_and_with_the_hole_e": [-1.8, -1.54], "species'_gain_of_bader_electrons_with_the_hole": 0.53, "correction_for_the_hole's_images_already_included_eV": -0.01}}, {"line": "Ni 2p3/2", "atom": "Ni2", "which_is": "surface Ni bonded to 6 Al and 4 Ni, and to N of the species", "atoms_like_it_with_itself": 1, "bond_lengths_ang": {"Al": [2.41, 2.41, 2.43, 2.43, 2.61, 2.61], "Ni": [2.69, 2.92, 2.93, 2.93], "species N": [1.96]}, "height_over_the_clean_face's_outermost_heavy_atom_ang": -0.1, "binding_energy_eV": {"r²SCAN": 852.66, "RPBE": 852.64, "PBEsol": 852.64}, "shifts": [{"from": "the substrate's own line", "eV": {"r²SCAN": -0.21, "RPBE": -0.23, "PBEsol": -0.23}, "initial-state_part_in_r²SCAN_eV": 0.01, "final-state_part_in_r²SCAN_eV": -0.22}], "in_r²SCAN": {"bader_charge_without_and_with_the_hole_e": [-1.15, -0.52], "correction_for_the_hole's_images_already_included_eV": 0.0}}, {"line": "Al 2p3/2", "atom": "Al3", "which_is": "surface Al bonded to 6 Ni and 4 Al, and to N of the species", "atoms_like_it_with_itself": 2, "bond_lengths_ang": {"Ni": [2.45, 2.54, 2.54, 2.57, 2.61, 2.61], "Al": [2.84, 2.9, 2.95, 2.96], "species N": [1.88]}, "height_over_the_clean_face's_outermost_heavy_atom_ang": 0.1, "binding_energy_eV": {"r²SCAN": 72.6, "RPBE": 72.63, "PBEsol": 72.62}, "shifts": [{"from": "the substrate's own line", "eV": {"r²SCAN": 0.17, "RPBE": 0.16, "PBEsol": 0.17}, "initial-state_part_in_r²SCAN_eV": 0.21, "final-state_part_in_r²SCAN_eV": -0.04}], "in_r²SCAN": {"bader_charge_without_and_with_the_hole_e": [1.82, 0.6], "correction_for_the_hole's_images_already_included_eV": 0.0}}], "agreement_of_the_functionals": {"shifts_whose_sign_they_agree_on": 3, "shifts_whose_sign_they_disagree_on": 0, "their_mean_span": "0.13 eV, or 9% of the shifts' mean size"}, "clean_face's_top_atoms'_binding_energies_in_r²SCAN_eV": ["Al bonded to 6 Ni and 4 Al, 0.0 Å deep: 72.25", "Ni bonded to 6 Al and 4 Ni, 0.2 Å deep: 852.50", "Al bonded to 8 Ni and 6 Al, 2.1 Å deep: 72.27", "Ni bonded to 8 Al and 6 Ni, 2.1 Å deep: 852.83"], "structure": {"about": "In Å, with z along the outward normal. The atoms with lines are numbered, and the rest of the species and the slab's nearest atoms follow.", "cell_ang": [[11.43, 0.0, 0.0], [-5.715, 8.082, 0.0], [0.0, 0.0, 19.0]], "atoms": ["N1 0.00 0.00 0.00", "Ni2 -0.01 1.53 -1.23", "Al3 -1.45 -0.63 -1.02", "H 0.00 0.22 0.99", "Al 1.45 -0.63 -1.02", "Al 1.42 1.39 -3.17", "Al -1.43 1.39 -3.17", "Al 1.46 3.47 -1.09", "Al -1.46 3.47 -1.08", "Ni -2.86 -2.62 -1.28", "Ni -2.92 1.42 -1.31", "Ni 0.00 -2.70 -1.32", "Ni -2.84 -0.61 -3.18", "Ni 0.00 -0.64 -3.19", "Ni 0.00 3.39 -3.16", "Al -4.29 -0.61 -1.06", "Ni 2.92 1.42 -1.31", "Al -1.43 -2.65 -3.19"]}, "run_times": ["the ground state of a slab in VASP, in PBEsol and then RPBE and then r²SCAN (66 atoms): 844 s on 16 vCPUs (AMD EPYC).", "a core hole of a slab in VASP, in PBEsol and then RPBE and then r²SCAN, 3 runs (66 atoms): 647 to 1,010 s each on 16 vCPUs (AMD EPYC)."]}